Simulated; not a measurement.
{"formula": "C14H17ClN2OS2", "space_group": "P-1", "property": "electric field gradients and quadrupole couplings", "method": {"name": "r²SCAN+rVV10", "program": "dft", "known_error": "In our tests on 74 crystals, 83 quadrupole couplings of various elements lay typically 10% from the measured ones, and within 25% four times in five, though small ones can be far off."}, "notes": ["The gradients are for atoms at rest. Vzz is the tensor's principal value of largest size. A coupling is the size of eQVzz/h, for the isotope's tabulated quadrupole moment Q (Stone, IAEA, INDC(NDS)-0833, 2021). A site's number counts its element's sites in the structure's order.", "Our tests had no ²H, and no ¹⁴N in a molecule. Where water or a CH₃, NH₃ or NH₄ group turns, a measured coupling is an average, and can be far smaller.", "The remaining notes are on the crystal's structure and ground state.", "In a crystal of molecules, the gap in r²SCAN+rVV10 was typically 35 to 45% narrower than by G₀W₀ in our tests."], "caution": "Some of these results are doubtful; see the notes after them.", "values": {"sites": {"C1": {"Vzz_1e21_V_per_m2": 3.65, "asymmetry": 0.32}, "C2": {"Vzz_1e21_V_per_m2": 0.59, "asymmetry": 0.97}, "C3": {"Vzz_1e21_V_per_m2": -2.92, "asymmetry": 0.07}, "C4": {"Vzz_1e21_V_per_m2": 2.42, "asymmetry": 0.29}, "C5": {"Vzz_1e21_V_per_m2": 2.08, "asymmetry": 0.58}, "C6": {"Vzz_1e21_V_per_m2": 3.16, "asymmetry": 0.53}, "C7": {"Vzz_1e21_V_per_m2": 2.14, "asymmetry": 0.25}, "C8": {"Vzz_1e21_V_per_m2": -0.6, "asymmetry": 0.44}, "C9": {"Vzz_1e21_V_per_m2": 2.5, "asymmetry": 0.18}, "C10": {"Vzz_1e21_V_per_m2": 2.49, "asymmetry": 0.34}, "C11": {"Vzz_1e21_V_per_m2": 3.52, "asymmetry": 0.27}, "C12": {"Vzz_1e21_V_per_m2": 2.46, "asymmetry": 0.2}, "C13": {"Vzz_1e21_V_per_m2": -3.35, "asymmetry": 0.96}, "C14": {"Vzz_1e21_V_per_m2": 0.64, "asymmetry": 0.92}, "H1": {"Vzz_1e21_V_per_m2": 2.9, "asymmetry": 0.06, "isotope": "2H", "quadrupole_coupling_size_MHz": 0.2, "highest_NQR_line_MHz": 0.153}, "H2": {"Vzz_1e21_V_per_m2": 3.13, "asymmetry": 0.23, "isotope": "2H", "quadrupole_coupling_size_MHz": 0.216, "highest_NQR_line_MHz": 0.174}, "H3": {"Vzz_1e21_V_per_m2": 2.73, "asymmetry": 0.02, "isotope": "2H", "quadrupole_coupling_size_MHz": 0.188, "highest_NQR_line_MHz": 0.142}, "H4": {"Vzz_1e21_V_per_m2": 2.67, "asymmetry": 0.05, "isotope": "2H", "quadrupole_coupling_size_MHz": 0.184, "highest_NQR_line_MHz": 0.14}, "H5": {"Vzz_1e21_V_per_m2": 2.78, "asymmetry": 0.03, "isotope": "2H", "quadrupole_coupling_size_MHz": 0.192, "highest_NQR_line_MHz": 0.145}, "H6": {"Vzz_1e21_V_per_m2": 2.72, "asymmetry": 0.06, "isotope": "2H", "quadrupole_coupling_size_MHz": 0.188, "highest_NQR_line_MHz": 0.144}, "H7": {"Vzz_1e21_V_per_m2": 2.71, "asymmetry": 0.08, "isotope": "2H", "quadrupole_coupling_size_MHz": 0.188, "highest_NQR_line_MHz": 0.144}, "H8": {"Vzz_1e21_V_per_m2": 2.66, "asymmetry": 0.0, "isotope": "2H", "quadrupole_coupling_size_MHz": 0.184, "highest_NQR_line_MHz": 0.138}, "H9": {"Vzz_1e21_V_per_m2": 2.85, "asymmetry": 0.09, "isotope": "2H", "quadrupole_coupling_size_MHz": 0.197, "highest_NQR_line_MHz": 0.152}, "H10": {"Vzz_1e21_V_per_m2": 2.87, "asymmetry": 0.07, "isotope": "2H", "quadrupole_coupling_size_MHz": 0.198, "highest_NQR_line_MHz": 0.152}, "H11": {"Vzz_1e21_V_per_m2": 2.78, "asymmetry": 0.03, "isotope": "2H", "quadrupole_coupling_size_MHz": 0.192, "highest_NQR_line_MHz": 0.145}, "H12": {"Vzz_1e21_V_per_m2": 2.58, "asymmetry": 0.06, "isotope": "2H", "quadrupole_coupling_size_MHz": 0.178, "highest_NQR_line_MHz": 0.136}, "H13": {"Vzz_1e21_V_per_m2": 2.64, "asymmetry": 0.04, "isotope": "2H", "quadrupole_coupling_size_MHz": 0.182, "highest_NQR_line_MHz": 0.139}, "H14": {"Vzz_1e21_V_per_m2": 2.73, "asymmetry": 0.02, "isotope": "2H", "quadrupole_coupling_size_MHz": 0.188, "highest_NQR_line_MHz": 0.142}, "H15": {"Vzz_1e21_V_per_m2": 2.69, "asymmetry": 0.08, "isotope": "2H", "quadrupole_coupling_size_MHz": 0.186, "highest_NQR_line_MHz": 0.143}, "H16": {"Vzz_1e21_V_per_m2": 2.93, "asymmetry": 0.07, "isotope": "2H", "quadrupole_coupling_size_MHz": 0.203, "highest_NQR_line_MHz": 0.156}, "H17": {"Vzz_1e21_V_per_m2": 2.73, "asymmetry": 0.01, "isotope": "2H", "quadrupole_coupling_size_MHz": 0.189, "highest_NQR_line_MHz": 0.142}, "O": {"Vzz_1e21_V_per_m2": -15.1, "asymmetry": 0.15, "isotope": "17O", "quadrupole_coupling_size_MHz": 9.32, "highest_NQR_line_MHz": 2.78}, "N1": {"Vzz_1e21_V_per_m2": -7.04, "asymmetry": 0.34, "isotope": "14N", "quadrupole_coupling_size_MHz": 3.48, "highest_NQR_line_MHz": 2.9}, "N2": {"Vzz_1e21_V_per_m2": -6.82, "asymmetry": 0.2, "isotope": "14N", "quadrupole_coupling_size_MHz": 3.37, "highest_NQR_line_MHz": 2.7}, "S1": {"Vzz_1e21_V_per_m2": 20.4, "asymmetry": 0.75, "isotope": "33S", "quadrupole_coupling_size_MHz": 34.2, "highest_NQR_line_MHz": 18.6}, "S2": {"Vzz_1e21_V_per_m2": -21.9, "asymmetry": 0.86, "isotope": "33S", "quadrupole_coupling_size_MHz": 36.7, "highest_NQR_line_MHz": 20.5}, "Cl": {"Vzz_1e21_V_per_m2": 34.6, "asymmetry": 0.07, "Vzz_axis": "towards a neighbouring C", "isotope": "35Cl", "quadrupole_coupling_size_MHz": 68.3, "highest_NQR_line_MHz": 34.2}}}, "structure": {"cell": {"a": 7.085, "b": 10.708, "c": 10.561, "alpha": 82.78, "beta": 71.8, "gamma": 71.61}, "sites": [["C", "2i", 0.0309, 0.1781, 0.4534], ["C", "2i", 0.0253, 0.6727, 0.5427], ["C", "2i", 0.1011, 0.6453, 0.0433], ["C", "2i", 0.0934, 0.5391, 0.1344], ["C", "2i", 0.125, 0.9136, 0.6769], ["C", "2i", 0.1545, 0.1731, 0.8118], ["C", "2i", 0.2415, 0.6239, 0.9157], ["C", "2i", 0.2271, 0.6199, 0.4332], ["C", "2i", 0.2227, 0.4137, 0.0968], ["C", "2i", 0.2809, 0.0301, 0.8285], ["C", "2i", 0.3343, 0.8144, 0.4583], ["C", "2i", 0.3709, 0.4993, 0.8785], ["C", "2i", 0.3594, 0.3945, 0.9694], ["C", "2i", 0.3995, 0.6649, 0.4532], ["H", "2i", -0.0142, 0.5553, 0.2333], ["H", "2i", 0.0251, 0.1639, 1.0117], ["H", "2i", 0.0425, 0.6292, 0.6396], ["H", "2i", 0.0528, 0.1354, 0.5491], ["H", "2i", 0.1028, 0.3517, 0.4749], ["H", "2i", 0.1711, 0.1369, 0.374], ["H", "2i", 0.2039, 0.9807, 0.9168], ["H", "2i", 0.2021, 0.6575, 0.3365], ["H", "2i", 0.2514, 0.7066, 0.8458], ["H", "2i", 0.2166, 0.3303, 0.1661], ["H", "2i", 0.2701, 0.5125, 0.4325], ["H", "2i", 0.3023, 0.8588, 0.365], ["H", "2i", 0.4296, 0.0306, 0.8396], ["H", "2i", 0.4312, 0.6229, 0.5472], ["H", "2i", 0.4557, 0.8492, 0.4711], ["H", "2i", 0.4823, 0.484, 0.7807], ["H", "2i", 0.455, 0.3661, 0.6266], ["O", "2i", 0.176, 0.2325, 0.7039], ["N", "2i", 0.0266, 0.2257, 0.9298], ["N", "2i", 0.1403, 0.8594, 0.5659], ["S", "2i", 0.0963, 0.0392, 0.1981], ["S", "2i", 0.3609, 0.934, 0.6838], ["Cl", "2i", 0.4759, 0.7621, 0.0772]], "relaxed_in": "r²SCAN+rVV10", "starting_structure": "a measured one from the Crystallography Open Database"}, "ground_state": {"method": "r²SCAN+rVV10", "program": "dft", "energy_above_hull_meV_per_atom": 186, "magnetic_order": "none"}, "notes_on_the_results": {"notes": ["By Löwdin's projections, Cl's p orbital along the axis of Vzz holds 1.28 electrons, and the two across it 1.94 each on average. These counts move charge from anions to cations, so they compare only between sites with like neighbours, and to about 0.03 electron. In our tests such counts followed large changes of a gradient, but not always those of about 10%.", "Where the asymmetry is near 1, Vzz's sign and axis say little.", "The remaining notes are on the crystal's structure and ground state.", "Its volume ends 6% smaller than in the measured structure from which it began. The calculation leaves out thermal and zero-point expansion."]}, "run_times": {"this_property": ["r²SCAN+rVV10 single point with electric field gradients (74 atoms, 72 k-points): 34 s on 16 vCPUs (Intel Xeon).", "r²SCAN+rVV10 single point (74 atoms, 72 k-points): 36 s on 16 vCPUs (AMD EPYC).", "Together these used 19 vCPU-minutes."]}}